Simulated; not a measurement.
{"formula": "C12H8N4S4Zn", "space_group": "C2/c", "property": "spin–orbit splittings at the band edges", "method": {"name": "r²SCAN with spin–orbit coupling", "program": "dft", "known_error": "In our tests on 11 semiconductors with no atom heavier than tellurium, r²SCAN's split-off energies were typically 5% under the measured ones (in Carrier and Wei, arXiv:cond-mat/0403409), while its gaps are usually too narrow, and its spin splittings have had only one test against measurement (Sakano et al., arXiv:1205.3005)."}, "notes": ["The bands, and so the gap, were made self-consistent with spin–orbit coupling, with no atom moved.", "The crystal has an inversion, which with time reversal keeps every level twofold, so no band's spins are split.", "Coordinates of k are in the reciprocal axes of the conventional cell.", "The remaining notes are on the crystal's structure and ground state.", "The gap in r²SCAN+rVV10 is typically 20 to 30% too narrow, by our tests."], "structure": {"cell": {"a": 15.561, "b": 9.436, "c": 10.971, "beta": 101.77}, "sites": [["Zn", "4e", 0, 0.049, 0.25], ["C", "8f", 0.0349, 0.2836, 0.9348], ["C", "8f", 0.0406, 0.3653, 0.5984], ["C", "8f", 0.0404, 0.1886, 0.0316], ["C", "8f", 0.0969, 0.2504, 0.4371], ["C", "8f", 0.1082, 0.3479, 0.5329], ["C", "8f", 0.1716, 0.1146, 0.7711], ["N", "8f", 0.0236, 0.172, 0.4042], ["N", "8f", 0.1077, 0.0447, 0.7426], ["H", "8f", 0.0895, 0.2942, 0.8882], ["H", "8f", 0.0981, 0.1226, 0.0603], ["H", "8f", 0.1473, 0.2348, 0.3829], ["H", "8f", 0.1681, 0.4096, 0.5558], ["S", "8f", 0.0572, 0.4925, 0.7186], ["S", "8f", 0.2431, 0.2873, 0.1901]], "relaxed_in": "r²SCAN+rVV10", "starting_structure": "a measured one from the Crystallography Open Database"}, "values": {"r²SCAN_gap_without_the_coupling_eV": 2.97, "r²SCAN_gap_with_the_coupling_eV": 2.96, "valence_top_at": "near k = (0.92, 0, 0.25)", "conduction_bottom_at": "zone-boundary point k = (0.5, 0.5, 0)", "valence_spin_splitting_meV": 0, "valence_spin_splitting_coefficient_α_eV_Å": 0, "conduction_spin_splitting_meV": 0, "conduction_spin_splitting_coefficient_α_eV_Å": 0}, "ground_state": {"method": "r²SCAN+rVV10", "program": "dft", "energy_above_hull_meV_per_atom": 239, "magnetic_order": "none"}, "notes_on_the_results": {"notes": ["Without the coupling, neither edge is a threefold level that lies clear of the other bands, so no split-off energy is given.", "The remaining notes are on the crystal's structure and ground state.", "Its volume ends 7% smaller than in the measured structure from which it began. The calculation leaves out thermal and zero-point expansion."]}, "run_times": {"this_property": ["r²SCAN single point, 2 runs (58 atoms): 13 s (18 k-points) and 16 s (48 k-points) on 16 vCPUs (AMD EPYC).", "r²SCAN single point with band energies, 3 runs (58 atoms, 18 k-points): from 17 s (bands at 25 k-points) to 33 s (bands at 51 k-points) on 16 vCPUs (AMD EPYC), summing to 74 s.", "r²SCAN+SOC single point with band energies (58 atoms, 18 k-points, with a search for the band edges over many further k-points): 38 s on 16 vCPUs (AMD EPYC).", "Together these used 38 vCPU-minutes."]}}